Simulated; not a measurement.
{"formula": "Li3MnSiO4(CO3)", "space_group": "P2_1/m", "property": "refractive index and optical absorption", "method": {"name": "r²SCAN+U by independent particles, moved to HSE06's gap, without excitons, local fields, phonons or spin–orbit coupling", "program": "dft", "known_error": "We have no test on magnets, and in our tests on 54 other crystals with direct gaps over 1.2 eV, it missed the refractive index measured below the gap by 3% on average."}, "notes": ["In a magnet one shift for all transitions is crude, and those within an ion's own shell, which colour many such crystals, are missing.", "The onsets share the error of HSE06's gap. In our tests on 44 magnetic insulators of 3d metals, HSE06 missed the measured gap, mostly an edge of absorption, by 0.7 eV on average, and was usually too wide.", "The remaining notes are on the crystal's structure and ground state.", "In our tests on oxides, the gap in r²SCAN with a U missed measured ones by 0.5 eV on average, and was about as often too wide as too narrow.", "r²SCAN+U can choose the wrong magnetic order, or give one to a crystal that really has none."], "values": {"refractive_index_at_long_wavelengths": 1.71, "electronic_permittivity": 2.92, "refractive_index_at_589_nm": 1.74, "refractive_index_at_589_nm_by_polarisation": {"at 47° from a": 1.68, "along b": 1.74, "at 43° from c": 1.79}, "birefringence_at_long_wavelengths": 0.093, "birefringence_at_589_nm": 0.107, "abbe_number": 33, "onset_of_direct_absorption_at_1_per_μm_eV": 3.57, "onset_above_band_gap_eV": 0.04, "onset_of_direct_absorption_at_10_per_μm_eV": 4.69, "direct_absorption_at_589_nm_per_μm": 0, "efficiency_of_an_ideal_solar_cell_0.5_μm_thick_by_direct_absorption_percent": 0.6}, "structure": {"cell": {"a": 4.966, "b": 6.214, "c": 8.452, "beta": 93.94}, "sites": [["Li", "2e", 0.2257, 0.25, 0.1169], ["Li", "4f", 0.2565, 0.5287, 0.7216], ["Mn", "2e", 0.8085, 0.25, 0.6691], ["Si", "2e", 0.2827, 0.25, 0.4228], ["C", "2e", 0.7139, 0.25, 0.9676], ["O", "2e", 0.1735, 0.25, 0.5986], ["O", "2e", 0.5465, 0.25, 0.8413], ["O", "2e", 0.6102, 0.25, 0.439], ["O", "2e", 0.6195, 0.25, 0.1052], ["O", "2e", 0.9649, 0.25, 0.9474], ["O", "4f", 0.166, 0.0522, 0.3094]], "relaxed_in": "r²SCAN+U (U = 1.7 eV on Mn)", "starting_structure": "a calculated one from the Materials Project"}, "ground_state": {"method": "r²SCAN+U", "program": "dft", "energy_above_hull_meV_per_atom": 42, "magnetic_order": "antiferromagnetic"}, "notes_on_the_results": {"notes": ["Every transition is moved up by 1.56 eV, which makes the least direct gap 3.55 eV, as in HSE06. That is also its band gap, to within 0.02 eV.", "The transition across r²SCAN+U's least direct gap is forbidden or nearly so: its Kane energy 2|p|²/m is under 0.01 eV. The first transition at that point whose mean Kane energy is 1 eV or more lies 3.04 eV higher.", "Some polarisation reaches 1 per μm at 3.55 eV, and at 3.66 eV all of them do, a spread of 0.10 eV. The first polarisation lies at 17° from c and the last at 31° from a, 87° apart.", "Up to 11 eV, the mean ε₂, smoothed by 0.1 eV, has peaks of 1.5 at 5.0 eV, 2.2 at 7.5 eV and 3.2 at 9.5 eV."]}, "run_times": {"this_property": ["HSE06 single point with band energies (52 atoms, 18 k-points, bands at 7 k-points, spin-polarised): 79 s on 32 vCPUs (Intel Xeon).", "r²SCAN+U single point with independent-particle optics (52 atoms, 80 k-points, 20-point k-mesh for the optics, 294 bands, k·p interpolation between the k-points, spin-polarised): 2.7 min on 16 vCPUs (Intel Xeon).", "r²SCAN+U single point with independent-particle optics (52 atoms, 80 k-points, 1 k-point for the optics, 88 empty bands, spin-polarised): 2.9 min on 16 vCPUs (Intel Xeon).", "Together these used 2.2 vCPU-hours."]}}